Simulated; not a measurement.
{"property": "binding of a point defect to a dislocation", "host": "Si", "host_structure": "diamond-cubic", "dislocation": "Frank partial of interstitial type", "burgers_vector": "1/3⟨111⟩, 3.14 Å long", "line": "⟨110⟩", "fault_plane": "{111}", "form": "5/7 ring, with every atom fourfold (rings as seen along the line)", "defect": "interstitial Si", "series": ["Interstitials at the Frank partial of interstitial type in Si, by defect", "Interstitial Si at the dislocations of Si, by dislocation", "Interstitial Si at the Frank partial of interstitial type in diamond-cubic elements, by host"], "definition": "The defect's energy in the perfect crystal less that at its best place found at the core, each over the same cell without it, so that a positive value means attraction. The defect is defined by the atoms added and removed, and may take any shape. The main value has the Fermi level at the middle of each method's own gap, and on each side the charge that HSE06 makes stable there, among those found. The cores' own bands keep their filling.", "cell": "A periodic cell of 624 atoms, 15.4 Å long along the line, has two straight dislocations of opposite sign, joined by a ribbon of extrinsic stacking fault. Each lies 19 Å from the nearest other, and the cell was strained to cancel its mean stress, except along the line. One dislocation takes the defect.", "method": "Plane-wave PAW DFT in our DFT code, at 0 K, with no vibrations or spin–orbit coupling. Every run has a cutoff of 330 eV (the middle of its fade, and below the program's default for many elements) and Gaussian smearing of 0.01 eV. r²SCAN relaxed the structures, at its own lattice. The values in HSE06 and a dielectric-dependent r²SCAN hybrid (8.5% exact exchange, which is 1/ε∞ in r²SCAN) are single points on those. Each supercell's energy follows our DFT code's search for lower electronic states, magnetic ones included. The reference is a perfect supercell of 576 atoms with the same length along the line. Forces are under 0.02 eV/Å, at the k-point (¼, ¼, ¼). Charged cells have Kumagai and Oba's correction, with r²SCAN's static permittivity (a mean of 11.7), and the two cells are aligned by the potential at the atoms farthest from the cores. A charge counts only where our own test finds its carriers bound to the defect, and not spread through the cell or along a core. A carrier that only a hybrid's own relaxation would trap is missed.", "search": "At the core the learned potential PET-MAD made 96 relaxations, from unlike hollows and other places and from random leaps. At each charge of the main search another learned potential relaxed 76 starts. DFT relaxed 4 structures: the lowest of those. The perfect crystal was searched likewise, with 15 in DFT.", "known_errors": "This kind of calculation missed its small check against measurements. In Si, r²SCAN binds neutral O 44% and neutral B 90% more strongly than measured, and neutral Au 53% more weakly, though measurements average over sites. A weaker check of sites, mostly against images of nitride alloys, passed with 9 of 10: in eight cases in GaN, AlN and diamond (four from one experiment) r²SCAN puts the solute on the observed side of the core, as its size alone would, and in GaN it picks the dislocation that gathers more Al, but not the one that gathers more Mg. Binding energies in other hosts, and the charge levels, are unchecked. In 15 repeats, a cell with 1.8 times the atoms changed r²SCAN's binding by 0.025 eV (3%) on average, and by up to 0.08 eV (20%) for a charged dopant in GaAs. In 5, a longer line changed it by 0.016 eV (1%) on average. In 29 random cases, two searches from different seeds, one twice as wide and neither with exchanges of atoms, gave main values within 0.05 eV in 25. For a vacancy and an interstitial in SiC they differed by 0.6 and 0.7 eV (19 and 66%). In 6 cases the energy at some charge differed by over 0.1 eV, so the other charges and the levels are less sure. On 67 bindings in 14 semiconductors, r²SCAN in VASP differed by 0.024 eV (2%) on average, and at most by 0.18 eV (43%), for Cu in InP. That leaves out five in which VASP ended in another spin state, and those in which it gave no value. In 58 tests of r²SCAN, PBEsol and RPBE on small cells, these settings gave forces within 0.5% of those at 600 eV with the default cores.", "charge": {"at_the_core": 0, "in_the_perfect_crystal": 2}, "binding_energy_eV": {"r²SCAN": 2.8, "HSE06": 2.82, "dielectric-dependent r²SCAN hybrid": 2.92}, "agreement": "All find attraction. They span 0.12 eV, or 4% of their mean size.", "by_charge": {"+2": {"r²SCAN at the core": "not calculated", "r²SCAN in the perfect crystal": "a central Si with 10 Si at 2.45–2.79 Å, 0.0 μB"}, "+1": {"r²SCAN at the core": "not calculated", "r²SCAN in the perfect crystal": "a central Si with 7 Si at 2.40–2.79 Å, 1.0 μB"}, "0": {"r²SCAN at the core": "a central Si with 4 Si at 2.32–2.36 Å, 0.0 μB", "r²SCAN in the perfect crystal": "a central Si with 6 Si at 2.37–2.38 Å, 0.0 μB", "binding_eV": {"r²SCAN": 2.91, "HSE06": 3.12}}, "−1": {"r²SCAN at the core": "not calculated", "r²SCAN in the perfect crystal": "4 Si at 1.16–2.15 Å from the defect's middle, 1.0 μB"}, "−2": {"r²SCAN at the core": "not calculated", "r²SCAN in the perfect crystal": "4 Si at 1.20–2.14 Å from the defect's middle, 0.0 μB, and metastable, as freeing carriers to a band gains 0.20 eV"}}, "charge_levels": {"about": "Transitions between the charges that count, in eV above the perfect crystal's valence edge, so with no shallow, hydrogen-like ones. HSE06 has only the charges that r²SCAN makes stable in or near its gap, at the core or in the crystal. The core's are given only within the window in which the clean core stays neutral, as judged by the clean array's bands and by opening a bond to trap two carriers.", "r²SCAN": {"crystal's_gap": 0.77, "in_the_perfect_crystal": {"+2/+1": 0.42, "+1/0": 0.47}, "window": [0.16, 0.42], "at_the_core": "none found", "binding_eV_with_the_Fermi_level_at_the_window's_ends": [2.35, 2.87]}, "HSE06": {"crystal's_gap": 1.15, "in_the_perfect_crystal": {"+2/+1": 0.7, "+1/0": 0.76, "0/−1": 0.96}, "window": [0.19, 0.8], "at_the_core": "none found", "binding_eV_with_the_Fermi_level_at_the_window's_ends": [2.04, 3.12]}}, "by_place": {"about": "r²SCAN's binding at each unlike place that it relaxed, with the charge 0 there and in the perfect crystal.", "columns": ["x from the core's middle (Å)", "y", "the clean site's volume (% over the crystal's)", "nearest atoms", "binding (eV)"], "rows": [[-1.4, 0.9, 3.0, "a central Si with 4 Si at 2.32–2.36 Å", 2.91], [-1.1, -0.1, 0.8, "a central Si with 4 Si at 2.27–2.32 Å", 2.68], [-2.6, 0.5, 4.4, "a central Si with 4 Si at 2.37–2.39 Å", 2.24], [-0.4, -2.2, 1.6, "a central Si with 4 Si at 2.29–2.63 Å", 1.89]]}, "structures_in_r²SCAN": {"about": "Of the main states. Atoms are given in Å from the middle of the defect, with z along the line, and at the core y normal to {111}. The crystal's nearest neighbours are 2.36 Å apart. An interstitial's clean site is the six nearest atoms of the clean cell.", "clean_core": {"period_ang": 3.85, "in_7.70_ang_of_line": {"rings_of_3_4_5_or_7_atoms": {"5": 4, "7": 6}, "atoms_without_their_four_usual_neighbours": {}}, "shortest_and_longest_bonds_ang": {"Si–Si": [2.26, 2.54]}, "least_and_greatest_bond_angle_deg": [86, 133]}, "at_the_core": {"ang_from_the_core's_middle": 1.7, "side": "away from the extra half-plane (stretched)", "clean_site's_Voronoi_volume_percent_over_the_crystal's": 3.0, "electron's_potential_energy_at_the_clean_site_over_the_far_atoms'_eV": -0.18, "nearest_atoms": "a central Si with 4 Si at 2.32–2.36 Å", "host_atoms_that_moved_over_0.3_bonds": 1, "moment_added_to_the_cell_muB": 0.0, "atoms": ["Si 0.01 0.01 0.00", "Si -1.46 -1.78 0.07", "Si -1.19 1.98 -0.39", "Si 1.32 -1.44 -1.32", "Si 1.89 0.27 1.39", "Si -0.44 -2.40 2.14", "Si -0.61 -2.43 -2.06", "Si 0.85 3.13 -0.45", "Si 2.06 0.06 -2.88", "Si 1.94 2.56 1.56", "Si 1.52 -1.32 3.04", "Si -2.51 2.30 1.57", "Si 1.92 2.36 -2.42", "Si -1.37 1.47 3.50", "Si -2.53 2.35 -2.30"]}, "in_the_perfect_crystal": {"nearest_atoms": "a central Si with 10 Si at 2.45–2.79 Å", "host_atoms_that_moved_over_0.3_bonds": 1, "moment_added_to_the_cell_muB": 0.0, "charge_correction_eV": 0.25, "atoms": ["Si 0.00 0.00 0.00", "Si 2.31 0.82 0.00", "Si -0.01 -2.46 0.00", "Si -1.16 0.82 2.00", "Si -1.16 0.82 -2.00", "Si 2.26 -1.60 0.00", "Si -1.14 -1.60 1.96", "Si 1.13 1.61 1.96", "Si -1.14 -1.60 -1.96", "Si 1.13 1.61 -1.96", "Si -2.28 1.61 0.00"]}}, "run_times": ["r²SCAN relaxation of the host alone in the dipole's cell, with a search for lower electronic states, in our DFT code (624 atoms): 403 s on 32 vCPUs (AMD EPYC).", "a search of a defect's sites and shapes, with the learned potential PET-MAD, 2 runs (576 to 624 atoms): 265 to 406 s each on 16 vCPUs (AMD EPYC, Intel Xeon).", "r²SCAN relaxation of the defect in the dipole's cell, with a search for lower electronic states, in our DFT code, 4 runs (625 atoms): 385 to 780 s each on 32 vCPUs (AMD EPYC).", "relaxations with a learned potential, and not DFT, 8 runs (577 to 625 atoms): 7 to 18 s each on one shared H100.", "HSE06 single point of the defect in the dipole's cell, with a search for lower electronic states, in our DFT code (625 atoms): 50 s on one H200.", "HSE06 single point of the host alone in the dipole's cell, with a search for lower electronic states, in our DFT code (624 atoms): 51 s on one H200.", "r²SCAN relaxation of carriers that the clean core traps, in the dipole's cell, with a search for lower electronic states, in our DFT code, 2 runs (624 atoms): 420 to 443 s each on 32 vCPUs (AMD EPYC).", "dielectric-dependent r²SCAN hybrid single point of the defect in the dipole's cell, with a search for lower electronic states, in our DFT code (625 atoms): 72 s on one H200.", "dielectric-dependent r²SCAN hybrid single point of the host alone in the dipole's cell, with a search for lower electronic states, in our DFT code (624 atoms): 70 s on one H100.", "r²SCAN relaxation of the host alone in the perfect supercell, with a search for lower electronic states, in our DFT code (576 atoms): 321 s on 32 vCPUs (AMD EPYC).", "r²SCAN relaxation of the defect in the perfect supercell, with a search for lower electronic states, in our DFT code, 15 runs (577 atoms): 322 to 1,169 s each on 32 vCPUs (AMD EPYC).", "HSE06 single point of the defect in the perfect supercell, with a search for lower electronic states, in our DFT code, 3 runs (577 atoms): 41 to 51 s each on one H200.", "HSE06 single point of the host alone in the perfect supercell, with a search for lower electronic states, in our DFT code (576 atoms): 47 s on one H100.", "HSE06 single point of the defect in the perfect supercell, with a search for lower electronic states, in our DFT code, 2 runs (577 atoms): 54 to 70 s each on one H100.", "dielectric-dependent r²SCAN hybrid single point of the defect in the perfect supercell, with a search for lower electronic states, in our DFT code (577 atoms): 63 s on one H100.", "dielectric-dependent r²SCAN hybrid single point of the host alone in the perfect supercell, with a search for lower electronic states, in our DFT code (576 atoms): 56 s on one H200."]}